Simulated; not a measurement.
{"formula": "ThMg2", "space_group": "Fd-3m", "property": "relaxed structure and formation energy", "method": {"name": "r²SCAN", "program": "our DFT code", "known_error": "On alloys and other crystals with few anions or none in our tests, it missed measured formation enthalpies by 0.05 eV per atom and volumes by 1.5% on average. Its competing phases and elements may have used one too. Put on one zero, their energies agreed within 0.13 meV per atom in nine of ten, but about one magnetic run in fifty ended in another state."}, "notes": ["A learned potential took the relaxation's first steps, and DFT finished it. No distortion of lower symmetry was looked for, except any that an order of spins or orbitals brings, so the crystal may be unstable against one.", "The values with spin–orbit coupling rest on a further run, with no atom moved. All the others leave it out. In our tests on ThN and ThTe, the coupling raised the formation energy by 0.01 eV per atom in our DFT code, but by 0.06 and 0.03 in VASP.", "The hull is built from a list of measured and predicted phases of these elements, in the same method. Most of those were relaxed by a learned potential and then loosely by DFT, which in a few left the potential's cell as it was.", "In our tests the cohesive energies of Th to Cm missed by up to 1 eV per atom.", "The states at the Fermi level are averaged over about 0.1 eV.", "The formation energy is relative to fcc Th and hcp Mg.", "Thorium has no stable isotope, so this crystal is radioactive."], "structure": {"origin_choice": 2, "cell": {"a": 8.556}, "sites": [["Th", "8a", 0.125, 0.125, 0.125], ["Mg", "16d", 0.5, 0.5, 0.5]], "relaxed_in": "r²SCAN", "before_relaxation": {"source": "a measured one from the Crystallography Open Database", "space_group": "Fd-3m", "origin_choice": 2, "cell": {"a": 8.57}, "sites": [["Th", "8a", 0.125, 0.125, 0.125], ["Mg", "16d", 0.5, 0.5, 0.5]]}}, "values": {"formation_energy_eV_per_atom": -0.002, "energy_above_hull_meV_per_atom": 4, "cohesive_energy_eV_per_atom": 3.12, "band_gap_eV": 0.0, "states_at_fermi_level_per_eV_per_atom": 0.84, "unenhanced_sommerfeld_coefficient_mJ_per_K2_per_mol_of_atoms": 1.98, "density_g_per_cm3": 5.95, "volume_Å3_per_atom": 26.1, "magnetic_order": "none", "formation_energy_with_spin_orbit_eV_per_atom": -0.008, "band_gap_with_spin_orbit_eV": 0.0, "states_at_fermi_level_with_spin_orbit_per_eV_per_atom": 0.82, "dimensions_of_bonding": 3, "is_polar": false, "nearest_neighbours_Å": {"Mg–Mg": 3.03, "Th–Mg": 3.55}, "neighbours": {"Th": "12 Mg at 3.55 Å and 4 Th at 3.71 Å", "Mg": "6 Mg at 3.03 Å and 6 Th at 3.55 Å [icosahedron]"}, "lowest_mixture_of_other_formulas": [{"formula": "Th6Mg23", "space_group": "Fm-3m", "share_of_atoms": 0.841, "formation_energy_eV_per_atom": -0.007, "structure_is_from": "the Materials Project"}, {"formula": "Th", "share_of_atoms": 0.159}], "energy_above_that_mixture_meV_per_atom": 4}, "measured": ["Measured at an unlisted temperature: a = 8.570 Å (Peterson et al., Acta Crystallographica 9, 1036, 1956; COD 2310956). The relaxed volume is 0.5% smaller.", "Measured on ThMg2 (phase not stated): formation enthalpy -7.5 kcal/mol (298 K).", "Measured: volume 26.23 Å³/atom (diffraction)."], "notes_on_the_results": {"notes": ["Another structure of this formula, one from the Materials Project in space group P6_3/mmc, lies 1 meV per atom below the crystal, which counts as a tie, and has nearly the same volume.", "The relaxed crystal is itself among the listed phases, one from the Materials Project, and the Materials Project or the COD lists a sample in its space group.", "No lower state came from starting with parallel or opposed spins."]}, "run_times": {"relaxation_and_ground_state": ["Our DFT code, r²SCAN single point, 10 runs: from 5 s (6 atoms, 6×6×6 k-mesh, light settings) to 15 s (12 atoms, 108 k-points, spin-polarised, light settings) on 4 vCPUs (AMD EPYC), summing to 87 s.", "Our DFT code, r²SCAN relaxation (6 atoms, 6×6×6 k-mesh, 4 steps): 7 s on 4 vCPUs (AMD EPYC).", "Our DFT code, r²SCAN single point with band energies (6 atoms, 7×7×7 k-mesh, bands at 68 k-points): 13 s on 4 vCPUs (AMD EPYC).", "Our DFT code, r²SCAN single point with density of states (6 atoms, 5×5×5 k-mesh, 10×10×10 k-mesh for the density of states): 8 s on 4 vCPUs (AMD EPYC).", "Our DFT code, r²SCAN+SOC single point with density of states (6 atoms, 5×5×5 k-mesh, 10×10×10 k-mesh for the density of states): 8 s on 16 vCPUs (AMD EPYC).", "Together these used 9.8 vCPU-minutes."]}}